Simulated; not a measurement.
{"formula": "Rb2KSbCl6", "space_group": "P2_1/c", "property": "Mössbauer parameters", "of": {"nucleus": "121Sb"}, "method": {"name": "r²SCAN+rVV10", "program": "dft", "known_error": "In our tests its isomer shifts missed 16 measured ones by 0.5 mm/s on average, and its quadrupole couplings missed 83 measured ones of various elements, three of them Sb's, by 10% in the median."}, "notes": ["The parameters are for atoms at rest. Velocities are for the γ ray of 37.13 keV. The coupling is eQVzz, for the ground level's tabulated quadrupole moment Q of −543 mb (Stone, IAEA, INDC(NDS)-0833, 2021).", "The isomer shift is against InSb, from the density at the nucleus by a straight line that is fitted to the measured shifts of 16 sites. In our tests that line put InSb itself at +0.47 mm/s, and not at zero. How well it ranks similar crystals hasn't been tested.", "Spin–orbit coupling is left out, which can move the gradients at and beside Sb. In our tests it moved some heavy elements' by next to nothing, and Bi's in Bi₂Se₃ by over half.", "The remaining notes are on the crystal's structure and ground state.", "The gap of a halide in r²SCAN+rVV10 is typically 25 to 35% too narrow, by our tests.", "With spin–orbit coupling a gap in r²SCAN+rVV10 is usually too narrow, so it needn't be nearer the real one than the gap without."], "values": {"sites": {"Sb": {"isomer_shift_mm_per_s": -10.89, "quadrupole_coupling_mm_per_s": -0.45, "Vzz_1e21_V_per_m2": 1.02, "asymmetry": 0.71, "Vzz_axis": "at 89° to its shortest bond (to Cl)"}}}, "structure": {"cell": {"a": 7.371, "b": 8.017, "c": 13.143, "beta": 124.81}, "sites": [["Rb", "4e", 0.2811, 0.0815, 0.7506], ["K", "2a", 0, 0, 0], ["Sb", "2d", 0.5, 0, 0.5], ["Cl", "4e", 0.1588, 0.0325, 0.2662], ["Cl", "4e", 0.2517, 0.675, 0.0492], ["Cl", "4e", 0.3887, 0.2152, 0.056]], "relaxed_in": "r²SCAN+rVV10", "starting_structure": "a calculated one from the Alexandria database"}, "ground_state": {"method": "r²SCAN+rVV10", "program": "dft", "energy_above_hull_meV_per_atom": 15, "magnetic_order": "none"}, "notes_on_the_results": {"notes": ["By Löwdin's projections, Sb's valence shell holds 1.96 s and 1.91 p electrons, of which the p orbital along the axis of Vzz holds 0.63 electrons, and the two across it 0.64 each on average. These counts move charge from anions to cations, so they compare only between sites with like neighbours, and to about 0.03 electron. In our tests an imbalance of under 0.2 electron followed the gradient poorly. In a few test crystals an s electron was worth about −19 mm/s of shift, and a p electron +1."]}, "run_times": {"this_property": ["r²SCAN+rVV10 single point with electric field gradients (20 atoms, 72 k-points): 15 s on 16 vCPUs (Intel Xeon).", "r²SCAN+rVV10 single point (20 atoms, 72 k-points): 15 s on 16 vCPUs (Intel Xeon).", "Together these used 8.0 vCPU-minutes."]}}